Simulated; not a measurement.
{"formula": "ZrO2", "space_group": "P4_2/nmc", "property": "point defect", "of": {"defect": "interstitial Mo"}, "method": {"name": "HSE06 supercell at one k-point, with the atoms relaxed from where r²SCAN left them after a search in PBEsol, and corrected for its size, with r²SCAN's changes of energy in a larger supercell of 144 atoms", "program": "VASP 6.6.1, with our DFT code for the band gap and the permittivities, and pydefect 0.10.1 for the correction", "known_error": "Twelve levels of V to Ni in five semiconductors, none an oxide or halide, lay 0.2 eV too near the valence band on average and up to 0.75; those tests had no larger supercell, no relaxation in the hybrid and no 4d or 5d guest. This method failed a later check on impurities of many sorts, though it would have passed without the cases in Ge. It missed 11 of 52 measured levels, and we allowed at most a fifth. With each missed one put at a band edge, it was off by 17% of the gap on average, and a guess of mid-gap by 24%. That leaves out 54 more, which it hadn't settled or hadn't been run for. Of the 33 in hosts other than Ge it missed 2, and was off by 9%, against that guess's 24%."}, "notes": ["Charges from +6 to +2 were calculated, in a supercell of 60 atoms whose images lie 9.6 Å apart. There, at one mean-value k-point, away from Γ, VASP relaxed 13 defect structures with PBEsol, and then, with r²SCAN, the best at each charge that the defect held. A relaxation stops, often at its first step in the second functional, once it is predicted to gain under 4 meV more in the first or 8 meV in the second, and that gain is counted. One that runs out of steps may have up to 50 meV left. The size correction (after Kumagai and Oba) uses a static permittivity of 18 to 75 by axis.", "Each charge's spin was chosen at a k-point that splits degenerate levels, and in PBEsol unless another came close there, so a higher one may be the true one. Only its likeliest places were calculated, so a lower one may have been missed. Only the nearest neighbours are listed, so longer bonds may be left out.", "The remaining notes are on the crystal's structure and ground state.", "The gap in r²SCAN is typically 20 to 30% too narrow, by our tests."], "caution": "Some of these results are doubtful; see the notes after them.", "structure": {"origin_choice": 2, "cell": {"a": 3.601, "c": 5.228}, "sites": [["Zr", "2a", 0.75, 0.25, 0.75], ["O", "4d", 0.25, 0.25, 0.0532]], "relaxed_in": "r²SCAN", "starting_structure": "a calculated one from the Materials Project"}, "values": {"host_band_gap_eV": 5.72, "stable_charges": null, "transition_levels": [{"charges": "+6/+5", "above_valence_band_eV": 2.07, "below_conduction_band_eV": 3.65}, {"charges": "+5/+4", "above_valence_band_eV": 2.32, "below_conduction_band_eV": 3.39}, {"charges": "+4/+3", "above_valence_band_eV": 2.5, "below_conduction_band_eV": 3.21}, {"charges": "+3/+2", "above_valence_band_eV": 2.65, "below_conduction_band_eV": 3.07}, {"charges": "+2/+1", "above_valence_band_eV": null, "below_conduction_band_eV": null}, {"charges": "+1/0", "above_valence_band_eV": null, "below_conduction_band_eV": null}], "capture_of_a_carrier": {"charge_before": 3, "captures": "electron", "zero_phonon_line_eV": 3.07, "relaxation_energy_eV": 0.88, "mean_phonon_energy_meV": 65, "huang_rhys_factor": 13.4, "classical_barrier_to_nonradiative_capture_eV": 1.37, "emission_peak_if_radiative_eV": 2.19, "emission_width_at_300_K_eV": 0.61}}, "ground_state": {"method": "r²SCAN", "program": "our DFT code", "energy_above_hull_meV_per_atom": 27, "magnetic_order": "none"}, "notes_on_the_results": {"notes": ["VASP then relaxed the perfect cell and five of the defect's structures in HSE06, on the same lattice. The perfect cell's atoms hardly moved. The valence-band top is the perfect cell's highest level, moved by r²SCAN's step from its k-point to the true top. The gap of 5.72 eV is HSE06's by our DFT code on r²SCAN's structure, plus the 0.01 eV by which relaxing widened it at the cell's k-point.", "With r²SCAN, VASP also relaxed the states that are stable or nearly so in a larger supercell, of 144 atoms whose images lie 12.7 Å apart, and corrected them likewise. That changed their energies by −1.11 eV at +6, −0.71 eV at +5, −0.06 eV at +4, −0.07 eV at +3 and 0.00 eV at +2. HSE06 wasn't run in that cell, and its energies at those charges are given the same changes. A still larger cell might move a level by up to as much again, either way.", "As the Fermi level rises through the gap, the defect's charge seems to go from +6 to +5, then +4, then +3, then +2, then +1, then 0. (+6/+5) lies 2.07 eV above the valence-band top and 3.65 eV below the conduction-band bottom. (+5/+4) lies 2.32 eV above the valence-band top and 3.39 eV below the conduction-band bottom. (+4/+3) lies 2.50 eV above the valence-band top and 3.21 eV below the conduction-band bottom. (+3/+2) lies 2.65 eV above the valence-band top and 3.07 eV below the conduction-band bottom. (+2/+1) isn't settled: at a charge of +1, its electron might trap itself in so polar a crystal, and no distortion that would trap it was calculated. (+1/0) isn't settled: at a charge of +1, its electron might trap itself in so polar a crystal, and no distortion that would trap it was calculated. It isn't known whether the defect can turn negative.", "Counting from the valence-band top, the study from r²SCAN's energies, in HSE06's gap of 5.71 eV on r²SCAN's structure, has (+6/+5) at 2.15 eV; (+5/+3) at 2.49 eV; (+3/+2) at 2.65 eV; (+2/+1) not settled; (+1/0) not settled. Not all of that study's levels are settled.", "At a charge of +4, it has 8 O at 2.08 to 2.12 Å. At a charge of +3, with one unpaired electron and 78% of the atoms' spin on one Mo, it has 8 O at 2.08 to 2.23 Å. At a charge of +5, with one unpaired electron and 73% of the atoms' spin on one Mo, it has 6 O at 1.88 to 2.29 Å. At a charge of +2, it has 8 O at 2.11 to 2.25 Å. At a charge of +6, it has 4 O at 1.82 to 1.85 Å.", "The defect's own relaxation in HSE06 gained 0.06 eV at +6, 0.04 eV at +5, 0.02 eV at +4, 0.01 eV at +3 and 0.01 eV at +2.", "At a charge of +3 the defect can capture an electron from the conduction-band bottom, which frees 3.07 eV. The atoms then move, by 2.0 amu^½ Å in mass-weighted distance, and give 0.88 eV to phonons, so the emission peaks at 2.19 eV. Of that relaxation, 0.36 eV is the correction for the cell's size, mostly for the ions' polarisation beyond it. The motion and its forces are only those within the cell. By the forces that set off that motion, the phonons' mean energy is 65 meV, and so the Huang–Rhys factor is 13. That makes the band 0.56 eV wide at half its height in the cold, and 0.61 eV at 300 K. The two states' parabolas cross 1.4 eV up, which is the classical barrier to capture without light. Any error in HSE06's gap passes into these energies. Stiff modes rule the phonons' mean energy, so the Huang–Rhys factor is a lower bound. This isn't the light of a transition within Mo's own d or f shells, which wasn't calculated. In our one test, HSE06 put the emission of C in GaN 0.6 eV too low.", "Where Mo has a partly filled d or f shell, its levels are less sure, since its starting structures and spins come from semilocal functionals, and a hybrid too can misplace such a shell. At a charge of +6 the correction for the cell's size is 4.2 eV. It takes the charge as a point, and hasn't been tested here at so high a charge, so what rests on that state is less sure than usual.", "The charges +4 and +3 are stable by 0.09 eV at most, which is within this method's error, so they may not all be stable. HSE06 often makes so wide a gap too narrow, by a few tenths of an eV or, in the widest, by over 2 eV, so levels may lie further from one edge or both than is given, and one just inside the true gap may be missed.", "This defect has no settled list of stable charges in HSE06, so the functionals aren't compared on those, or on whether it has donor or acceptor levels. Of the levels that can be compared, (+6/+5) differs most: r²SCAN and HSE06 put it 38% and 36% of the way up their gaps, and differ by 2% of the gap. Levels that aren't settled in r²SCAN or HSE06 are left out of this comparison, and the functionals may differ more on those. These results aren't independent: the hybrid starts from r²SCAN's structures and spins and tries no other charge, and r²SCAN takes HSE06's band edges. The defect wasn't calculated in DD-RSH-CAM.", "Across a series of dopants between the atoms in this crystal, r²SCAN, HSE06 and DD-RSH-CAM mostly agree on the trend of the levels that all three give as values. Among 11 dopants, 33 pairs of those levels have the same charges and lie at least 5% of the gap apart in some functional, and all three put 28 of these pairs in the same order. That leaves out any level that one of them doesn't settle, on which they may agree less. On whether a dopant can turn positive, negative, both or neither anywhere in the gap, they agree for 10 of the 11 whose stable charges all three give.", "The remaining notes are on the crystal's structure and ground state.", "The crystal lies 27 meV per atom above another structure of this formula, a measured one (COD 2300296) in space group P2_1/c."]}, "run_times": {"this_property": ["Our DFT code, r²SCAN single point (6 atoms, 150 k-points): 6 s on 4 vCPUs (Intel Xeon).", "Our DFT code, HSE06 single point with band energies (6 atoms, 72 k-points, bands at 4 k-points): 11 s on 16 vCPUs (AMD EPYC).", "Our DFT code, r²SCAN single point with band energies (6 atoms, 256 k-points, bands at 4 k-points): 9 s on 4 vCPUs (Intel Xeon).", "Our DFT code, r²SCAN DFPT Γ-point phonons, permittivity and Born charges with their ground state (6 atoms, 150 k-points, further k-points of its own for the field's response): 19 s on 4 vCPUs (AMD EPYC).", "pydefect, finite-size charge corrections, 30 runs: 2 to 4 s each on 4 vCPUs (AMD EPYC), summing to 86 s.", "Its runs, timed or not, include those on the perfect crystal, and the semilocal search for the defect's structures."]}}